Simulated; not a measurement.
{"formula": "CaMgGe2O6", "space_group": "C2/c", "property": "point defect", "of": {"defect": "La on Ca's site"}, "method": {"name": "HSE06 supercell at one k-point, with the atoms held where r²SCAN left them after a search in PBEsol, and corrected for its size", "program": "VASP 6.6.1, with our DFT code for the band gap and the permittivities, and pydefect 0.10.1 for the correction", "known_error": "Twenty donors' levels were 0.13 eV from measured ones on average, but the eight deeper than 0.1 eV were 0.3 off and the worst 1.2."}, "notes": ["Charges from +1 to −1 were calculated, in a supercell of 80 atoms whose images lie 10.1 Å apart. There, at one mean-value k-point, away from Γ, VASP relaxed nine defect structures with PBEsol, and then, with r²SCAN, the best at each charge that the defect held. A relaxation stops, often at its first step in the second functional, once it is predicted to gain under 4 meV more in the first or 8 meV in the second, and that gain is counted. One that runs out of steps may have up to 50 meV left. The size correction (after Kumagai and Oba) uses a static permittivity of 8.4 to 9.5 by axis.", "This La has its usual valence at a charge of +1, so at −1 the last electrons may be trapped on the host's atoms beside it. Only the nearest neighbours are listed, so longer bonds may be left out.", "The remaining notes are on the crystal's structure and ground state.", "The gap in r²SCAN is typically 20 to 30% too narrow, by our tests."], "caution": "Some of these results are doubtful; see the notes after them.", "structure": {"cell": {"a": 10.124, "b": 8.95, "c": 5.432, "beta": 105.28}, "sites": [["Ca", "4e", 0, 0.1949, 0.25], ["Mg", "4e", 0, 0.5886, 0.25], ["Ge", "8f", 0.2156, 0.0991, 0.7727], ["O", "8f", 0.1081, 0.4089, 0.1333], ["O", "8f", 0.1355, 0.2633, 0.6591], ["O", "8f", 0.1411, 0.0286, 0.0144]], "relaxed_in": "r²SCAN", "starting_structure": "a calculated one from the Materials Cloud three-dimensional crystals database, as copied in the data set Massive Atomic Diversity"}, "values": {"host_band_gap_eV": 5.17, "stable_charges": null, "transition_levels": [{"charges": "+1/-1", "above_valence_band_eV": null, "below_conduction_band_eV": null}]}, "ground_state": {"method": "r²SCAN", "program": "our DFT code", "energy_above_hull_meV_per_atom": 0, "magnetic_order": "none"}, "notes_on_the_results": {"notes": ["VASP then ran HSE06 on two of the defect's structures and on the perfect cell, with the atoms held. Those are the states that were stable in r²SCAN or might become so, and the hybrid hasn't tested any other charge. The valence-band top is the perfect cell's highest level, moved by r²SCAN's step from its k-point to the true top, and the gap of 5.2 eV is HSE06's by our DFT code.", "As the Fermi level rises through the gap, the defect's charge seems to go from +1 to −1. (+1/−1) isn't settled: at a charge of 0, the search for a trapped electron found only one that has at most a quarter of its orbital on any one atom, and whose depth this method can't give. Such a carrier can still be a small polaron that one atom shares with its neighbours. By r²SCAN or r²SCAN+rVV10, with the self-interaction taken out, most that we examined had over two thirds of their orbital on seven atoms. Whatever that state's energy, the charges +1 and −1 cross 4.56 eV above the valence-band top and 0.61 eV below the conduction-band bottom, so the donor level is at least that deep. The charge of −1 may not be stable at all, since the state at a charge of 0 may lie lower.", "Counting from the valence-band top, the study from r²SCAN's energies, in the same gap, has (+1/−1) unsettled at 4.51 eV. Not all of that study's levels are settled.", "At a charge of +1, it has 8 O at 2.41 to 2.62 Å, where Ca had 8 O at 2.36 to 2.65 Å. At a charge of −1, it has 8 O at 2.21 to 2.68 Å, where Ca had 8 O at 2.36 to 2.65 Å, and one Ge atom has moved 0.9 Å off its site.", "Where La has a partly filled d or f shell, its levels are less sure, since its structures and spins are r²SCAN's, and a hybrid too can misplace such a shell. At a charge of −1 the extra electrons spread widely from each of the search's usual starting structures that settled in PBEsol, whose conduction band lies too low. So four distorted starting structures were relaxed again at a k-point where that band lies 0.70 eV higher. The lowest structure that kept those electrons localised was relaxed in r²SCAN at the usual k-point, and kept them there too.", "HSE06 often makes so wide a gap too narrow, by a few tenths of an eV or, in the widest, by over 2 eV, so levels may lie further from one edge or both than is given, and one just inside the true gap may be missed."]}, "run_times": {"this_property": ["Our DFT code, r²SCAN single point (20 atoms, 48 k-points): 13 s on 4 vCPUs (AMD EPYC).", "Our DFT code, HSE06 single point with band energies (20 atoms, 30 k-points, bands at 1 k-point): 58 s on 16 vCPUs (AMD EPYC).", "Our DFT code, r²SCAN single point with band energies (20 atoms, 90 k-points, bands at 4 k-points): 18 s on 4 vCPUs (AMD EPYC).", "Our DFT code, r²SCAN DFPT Γ-point phonons, permittivity and Born charges with their ground state (20 atoms, 48 k-points, further k-points of its own for the field's response): 53 s on 16 vCPUs (Intel Xeon).", "pydefect, finite-size charge corrections, 19 runs: 2 to 3 s each on 4 vCPUs, summing to 41 s.", "Its runs, timed or not, include those on the perfect crystal, and the semilocal search for the defect's structures."]}}